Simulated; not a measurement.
{"formula": "BaMoO4", "space_group": "I4_1/a", "property": "point defect", "of": {"defect": "interstitial H"}, "method": {"name": "r²SCAN supercell at one k-point, searched from several starting structures in PBEsol, relaxed in VASP, given its energies by single points in our DFT code, corrected for its size, and set against HSE06's band edges", "program": "VASP 6.6.1 for the supercells' structures, with our DFT code for their energies, our DFT code for the band edges and the permittivity, and pydefect 0.10.1 for the correction", "known_error": "Hydrogen's levels were 0.07 eV from measured ones on average in eight semiconductors, though in wide gaps it came out deep where a shallow state is also seen; formation energies were 0.5 eV off for Schottky and Frenkel pairs, nearly all in halides, and a like calculation of neutral oxygen vacancies was 0.8 eV off. All those tests but the oxygen vacancies' had VASP's energies for the supercells, and not our DFT code's. The cells weren't relaxed again in our DFT code, which would usually change the energies only slightly. A capture's relaxation and emission peak are more sensitive to that."}, "notes": ["Charges from +1 to −1 were calculated, in a supercell of 60 atoms whose images lie 10.9 Å apart. There, at one mean-value k-point, away from Γ, VASP relaxed ten defect structures with PBEsol, and then, with r²SCAN, the best at each charge that the defect held. A relaxation stops, often at its first step in the second functional, once it is predicted to gain under 4 meV more in the first or 8 meV in the second, and that gain is counted. One that runs out of steps may have up to 50 meV left. The size correction (after Kumagai and Oba) uses a static permittivity of 8.0 to 10.2 by axis.", "Only its likeliest places were calculated, so a lower one may have been missed. Only the nearest neighbours are listed, so longer bonds may be left out. In such a compound of Mo, HSE06's gap may be too wide as well as too narrow, and the levels' depths err with it. The edges' error also passes into the formation energies of charged states, and of those with a shallow or localised carrier.", "The remaining notes are on the crystal's structure and ground state.", "In a wide-gap oxide of Ti, V, Nb, Ta, Mo or W, the gap in r²SCAN is typically 0 to 15% below the measured edge of absorption, by our tests."], "caution": "Some of these results are doubtful; see the notes after them.", "values": {"host_band_gap_eV": 5.58, "stable_charges": [1, -1], "further_charges_may_be_stable": true, "transition_levels": [{"charges": "+1/-1", "above_valence_band_eV": 4.34, "below_conduction_band_eV": 1.25}], "formation_energy_with_fermi_level_at_valence_band_top_eV": {"+1": -2.06, "0": 2.29, "-1": 6.61}, "formation_energy_with_fermi_level_in_mid_gap_eV": 0.73, "growth_for_these_energies": {"favours_the_defect": "most", "chemical_potentials_from_elements_at_0_K_eV": {"H": -0.71}, "in_equilibrium_with": ["H₂ gas at 1000 K and 1 bar"]}, "capture_of_a_carrier": {"charge_before": -1, "captures": "hole", "zero_phonon_line_eV": 4.32, "relaxation_energy_eV": 2.52, "mean_phonon_energy_meV": null, "huang_rhys_factor": null, "classical_barrier_to_nonradiative_capture_eV": null, "emission_peak_if_radiative_eV": 1.8, "emission_width_at_300_K_eV": 0.9}}, "structure": {"origin_choice": 2, "cell": {"a": 5.616, "c": 12.758}, "sites": [["Ba", "4a", 0, 0.25, 0.125], ["Mo", "4b", 0, 0.25, 0.625], ["O", "16f", 0.1208, 0.0177, 0.7025]], "relaxed_in": "r²SCAN", "starting_structure": "a measured one from the Crystallography Open Database"}, "ground_state": {"method": "r²SCAN", "program": "our DFT code", "energy_above_hull_meV_per_atom": 0, "magnetic_order": "none"}, "notes_on_the_results": {"notes": ["Aligned by the mean electrostatic potential, HSE06's valence-band top lies 0.71 eV below r²SCAN's, and its conduction-band bottom 0.38 eV above r²SCAN's, whose gap is 4.49 eV with the supercell's settings. Unless it is said below, a deep level stays put while those edges move, so its depth changes by that edge's shift.", "The formation energies and levels are from single points in our DFT code with r²SCAN, at the same k-point, on the structures that VASP relaxed: the perfect cell's and the defect's at charges of +1, 0 and −1. The elements' energies are our DFT code's too, as the chemical potentials are. The structures, the spins, the orbitals that decide which states count and the relaxation that follows a capture are VASP's. So are r²SCAN's own gap and band edges above, and the energy by which the perfect crystal traps a carrier, which therefore compares only roughly with the energies here.", "The level (+1/−1) takes more than one electron at once, but there the charge 0 lies 0.01 eV higher, so near that a negative U isn't shown.", "At a charge of +1, it has 1 O at 1.05 Å. At a charge of −1, it has 1 Mo at 1.79 Å, 1 O at 2.17 Å and 1 Ba at 2.60 Å, and one O atom has moved 0.7 Å away from it.", "At a charge of −1 the defect can capture a hole from the valence-band top, which frees 4.32 eV. The atoms then rearrange, by 7.9 amu^½ Å in mass-weighted distance, and give 2.52 eV to phonons, so the emission peaks at 1.80 eV. Of that relaxation, 0.36 eV is the correction for the cell's size, mostly for the ions' polarisation beyond it. The motion and its forces are only those within the cell. An atom moves by 1.5 Å or more, so that distance is too long if a like site lies nearer. By the forces that set off that motion, the phonons' mean energy is 31 meV, and so the Huang–Rhys factor is 82. That makes the band 0.65 eV wide at half its height in the cold, and 0.90 eV at 300 K. The two states' parabolas cross 0.32 eV up, which is the classical barrier to capture without light. Any error in HSE06's gap passes into these energies. This capture is at the level (0/−1), 4.32 eV above the valence-band top and 1.26 eV below the conduction-band bottom. That isn't among the levels above, since the state at a charge of 0 misses being stable by 0.01 eV where it comes nearest. In that state, with one unpaired electron and 80% of the atoms' spin on one Mo, it has 1 O at 1.00 Å. One pair of parabolas doesn't describe so long a move, so the phonons' energy, the Huang–Rhys factor and the barrier can't be trusted. The hole is taken from its band's edge, though by this method it first traps itself in this crystal, by 0.67 eV, which would lower the zero-phonon line by as much. In our tests in GaN, this method's emission peaks were 0.15 to 0.9 eV too low.", "H₂ is taken as no richer than at 1000 K and 1 bar, and all else is at 0 K. Steam and hydrogen's other gaseous compounds are counted only as solids at 0 K, so in a crystal that hydrogen reduces easily the true formation energy is higher. With the Fermi level less than 2.06 eV above the valence-band top its energy is below zero, so it would form until it had pushed the Fermi level back.", "The remaining notes are on the crystal's structure and ground state.", "Learned potentials relaxed some other structures of this formula and put them higher, and DFT didn't calculate them, so one may still be lower."]}, "run_times": {"this_property": ["Our DFT code, r²SCAN single point, 5 runs: from 4 s (12 atoms, 4×4×4 k-mesh) to 49 s (61 atoms, 1 k-point, spin-polarised) on 4 vCPUs, summing to 2.3 min.", "Our DFT code, HSE06 single point with band energies (12 atoms, 32 k-points, bands at 1 k-point): 16 s on 16 vCPUs (AMD EPYC).", "Our DFT code, r²SCAN single point with band energies (12 atoms, 5×5×5 k-mesh, bands at 4 k-points): 7 s on 4 vCPUs (Intel Xeon).", "Our DFT code, r²SCAN DFPT Γ-point phonons, permittivity and Born charges with their ground state (12 atoms, 4×4×4 k-mesh, 4×4×4 k-mesh for the density and further k-points of its own for the field's response): 12 s on 16 vCPUs (AMD EPYC).", "pydefect, finite-size charge corrections, 11 runs: 2 to 3 s each on 4 vCPUs, summing to 29 s.", "Its runs, timed or not, include those on the perfect crystal, and any on an element, but not those behind its hull of competing phases."]}}